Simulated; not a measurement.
{"formula": "La4PdCu", "space_group": "P4/mcc", "property": "magnetic ground state among collinear orders", "method": {"name": "r²SCAN", "program": "dft", "known_error": "On metals with no moment on V to Ni or in an f shell in our tests, it told rightly whether a magnet has a net moment or is an antiferromagnet in 4 of 7, gave moments to 7 of 18 that have no magnetic order, and made weak magnets' moments several times too large. Its competing phases and elements may have used any of our builds. Put on one zero, their energies agreed within 0.13 meV per atom in nine of ten, but about one magnetic run in fifty ended in another state."}, "notes": ["The moments are spins alone, and a site's is that within a sphere whose radius is about 0.4 of its atom's shortest bond."], "caution": "Some of these results are doubtful; see the notes after them.", "values": {"magnetic_order": "antiferromagnetic", "kind_of_order_is_decided_in_this_method": true, "net_moment_μB_per_formula_unit": 0.0, "site_moments_μB": {"La": [0.11, -0.11]}, "list_of_orders": [{"order": "the ground state's order", "energy_meV_per_magnetic_atom": -12.9}, {"order": "parallel spins", "energy_meV_per_magnetic_atom": 0}, {"order": "no moments", "energy_meV_per_magnetic_atom": 2.8}]}, "structure": {"cell": {"a": 7.321, "c": 6.52}, "sites": [["La", "8m", 0.177, 0.3232, 0], ["Pd", "2a", 0, 0, 0.25], ["Cu", "2c", 0.5, 0.5, 0.25]], "relaxed_in": "r²SCAN", "starting_structure": "a calculated one from the Alexandria database"}, "ground_state": {"method": "r²SCAN", "program": "dft", "energy_above_hull_meV_per_atom": 59}, "notes_on_the_results": {"notes": ["By their coarse meshes of k-points, the list's energies can be several meV off.", "Spins are opposed in all of the La–La pairs at 3.59 Å and in none at 3.66 Å. The spins form (100) layers 1.1 to 2.6 Å apart, two up and two down. DFT often gives a metal weak moments that the real one lacks, so this one's may not be real.", "This is the lowest state found from eight collinear starts. The list's distances and energies, per La, are from rougher runs with fewer k-points, on the structure relaxed from parallel spins. With the two compared states relaxed and with the full k-points, this state lies 13.5 meV per La below parallel spins."]}}